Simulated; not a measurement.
{"formula": "Ti2Ni2GaSb", "space_group": "I-42d", "property": "point defect", "of": {"defect": "Se on Sb's site"}, "method": {"name": "r²SCAN supercell at one k-point, searched from several starting structures in PBEsol, corrected for its size, and set against HSE06's band edges", "program": "VASP 6.6.1, with our DFT code for the band edges and the permittivity, and pydefect 0.10.1 for the correction"}, "notes": ["Charges from +1 to −1 were calculated, in a supercell of 60 atoms whose images lie 10.8 Å apart. There, at one mean-value k-point, away from Γ, VASP relaxed ten defect structures with PBEsol, and then, with r²SCAN, the best at each charge that the defect held. A relaxation stops, often at its first step in the second functional, once it is predicted to gain under 4 meV more in the first or 8 meV in the second, and that gain is counted. One that runs out of steps may have up to 50 meV left. The size correction (after Kumagai and Oba) uses a static permittivity of 28 to 29 by axis.", "Only the nearest neighbours are listed, so longer bonds may be left out.", "The remaining notes are on the crystal's structure and ground state.", "In an intermetallic compound, boride, carbide or silicide of a transition metal, the gap in r²SCAN can be too wide as well as too narrow."], "caution": "Some of these results are doubtful; see the notes after them.", "structure": {"cell": {"a": 5.783, "c": 11.537}, "sites": [["Ti", "8c", 0, 0, 0.2422], ["Ni", "8d", 0.2453, 0.25, 0.125], ["Ga", "4a", 0, 0, 0], ["Sb", "4b", 0, 0, 0.5]], "relaxed_in": "r²SCAN", "starting_structure": "a calculated one from the Open Quantum Materials Database"}, "values": {"host_band_gap_eV": 0.71, "stable_charges": [1, 0], "further_charges_may_be_stable": true, "transition_levels": [{"charges": "+1/0", "above_valence_band_eV": 0.7, "below_conduction_band_eV": 0.02, "kind": "shallow donor"}], "formation_energy_with_fermi_level_at_valence_band_top_eV": {"+1": 0.35, "0": 1.04}, "formation_energy_with_fermi_level_in_mid_gap_eV": 0.7, "growth_for_these_energies": {"favours_the_defect": "most", "chemical_potentials_from_elements_at_0_K_eV": {"Se": -1.88, "Sb": -1.0}, "in_equilibrium_with": ["solid Ni₂TiGa from the Materials Project", "solid TiSe (structure by analogy)"]}}, "ground_state": {"method": "r²SCAN", "program": "our DFT code", "energy_above_hull_meV_per_atom": 0, "magnetic_order": "none"}, "notes_on_the_results": {"notes": ["Aligned by the mean electrostatic potential, HSE06's valence-band top lies 0.16 eV below r²SCAN's, and its conduction-band bottom 0.06 eV below r²SCAN's, whose gap is 0.61 eV with the supercell's settings. These values leave out spin–orbit coupling, which hardly changes the ground state's gap. Unless it is said below, a deep level stays put while those edges move, so its depth changes by that edge's shift.", "The level (+1/0) is shallow: no deeper state of its electron was found by a search that began in PBEsol, and a hydrogen-like model with a calculated band mass of 0.87 free-electron masses binds it by roughly 0.015 eV.", "At a charge of +1, it has 4 Ni at 2.44 Å and 6 Ti at 2.87 to 2.97 Å, where Sb had 4 Ni at 2.52 Å and 6 Ti at 2.89 to 2.97 Å.", "This method can miss carriers that trap themselves on low-spin Co in its oxides, so it may miss one on Ni here, and a shallow level may in truth be deep. At a charge of −1 the extra electrons spread widely from each of the search's usual starting structures that settled in PBEsol, whose conduction band lies too low. So four distorted starting structures were relaxed again at a k-point where that band lies 0.25 eV higher. None gave a settled structure with those electrons localised in the gap. A DX centre isn't ruled out."], "on_the_method": {"known_error": "Twenty donors' levels were 0.15 eV from measured ones on average, but the seven deeper than 0.1 eV were 0.4 off and the worst 1.4; formation energies were 0.5 eV off for Schottky and Frenkel pairs, nearly all in halides, and a like calculation of neutral oxygen vacancies was 0.8 eV off."}}, "run_times": {"this_property": ["Our DFT code, r²SCAN single point (12 atoms, 75 k-points): 10 s on 4 vCPUs (AMD EPYC).", "Our DFT code, HSE06 single point with band energies (12 atoms, 75 k-points, bands at 2 k-points): 1.9 min on 16 vCPUs (AMD EPYC).", "Our DFT code, r²SCAN single point with band energies (12 atoms, 5×5×5 k-mesh, bands at 4 k-points): 13 s on 4 vCPUs (AMD EPYC).", "Our DFT code, r²SCAN DFPT Γ-point phonons, permittivity and Born charges with their ground state (12 atoms, 200 k-points, further k-points of its own for the field's response): 89 s on 16 vCPUs (AMD EPYC).", "pydefect, finite-size charge corrections, 9 runs: 2 to 3 s each on 4 vCPUs (AMD EPYC), summing to 19 s.", "Its runs, timed or not, include those on the perfect crystal, and any on an element, but not those behind its hull of competing phases."]}}